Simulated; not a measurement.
{"formula": "Mn3GeN", "space_group": "I4/mcm", "property": "orbital make-up of the electronic states", "method": {"name": "r²SCAN, with Löwdin's projections of the states", "program": "our DFT code", "known_error": "In our tests on 61 crystals, our DFT code and VASP agreed within 0.05 eV on a centre and 1 point on a share nine times in ten, but another choice of orbitals often changes a share by 10 to 60% of itself, and typically moves a centre by 0.1 eV, or by 0.3 for an early metal's d and 0.7 for a metal's p."}, "notes": ["Our DFT code projects the states on free atoms' orbitals, made orthogonal by Löwdin's method, and our own script averages over energy, so counts and shares are approximate.", "A shell's centre is the mean energy of the middle 80% of its filled states, over all its element's atoms, and its marks are the means around their 10% and 90% points. Its count includes its share of the bonds, so a formally empty shell has one too.", "What a shell has below the lowest energy that is counted, as in the 2s bands of N, O and F, is left out, so its count can be short.", "Energies are from the Fermi level, and states are counted down to −12 eV, or −17 for Ge 4s. A shell may have gaps between its marks, so its centre is a mean and needn't be a level. Weight in a distant band can pull a mark far out, and the centre too.", "Densities of states are of both spins, and are converged to about 5%, except beside narrow peaks and in dips. Those at the Fermi level are averaged over about 0.1 eV, so beside a steep edge they take in its tail.", "The rest of the states lies in shells that aren't named, such as most elements' outer s, or in no orbital, as between the atoms. Most metals' empty p shells aren't projected on, so their neighbours' counts and shares take in part of that weight.", "The remaining notes are on the crystal's structure and ground state.", "r²SCAN can give a metal moments that are too large, or that the real one lacks, and can choose the wrong order.", "r²SCAN's large moments on Mn made several metals' volumes over 5% too large in our tests."], "structure": {"cell": {"a": 5.534, "c": 8.19}, "sites": [["Mn", "4a", 0, 0, 0.25], ["Mn", "8h", 0.201, 0.701, 0], ["Ge", "4b", 0, 0.5, 0.25], ["N", "4c", 0, 0, 0]], "relaxed_in": "r²SCAN", "starting_structure": "a calculated one from the Materials Project"}, "values": {"filled_shells": {"Mn 3d": {"electrons_per_atom": 5.6, "centre_eV": -3.02, "lower_mark_eV": -5.7, "upper_mark_eV": -0.9}, "Ge 4s": {"electrons_per_atom": 1.6, "centre_eV": -9.39, "lower_mark_eV": -10.5, "upper_mark_eV": -3.7}, "Ge 4p": {"electrons_per_atom": 3.4, "centre_eV": -3.59, "lower_mark_eV": -6.2, "upper_mark_eV": -0.9}, "N 2p": {"electrons_per_atom": 4.4, "centre_eV": -5.94, "lower_mark_eV": -7.5, "upper_mark_eV": -2.4}}, "states_at_the_fermi_level_per_eV_per_atom": 0.39, "mean_states_per_eV_per_atom_in_ranges_from_the_fermi_level": {"−1.5 to 0 eV": 0.57, "−0.3 to 0 eV": 0.53, "0 to 0.3 eV": 0.42, "0 to 1.5 eV": 0.51}, "shares_at_the_fermi_level_percent": {"Mn 3d": 76, "Ge 4p": 10, "N 2p": 5, "Ge 4s": 1, "the rest": 8}, "states_at_the_fermi_level_per_eV_per_atom_of_its_element": {"Mn 3d": 0.5, "Ge 4s": 0.017, "Ge 4p": 0.2, "N 2p": 0.096}}, "ground_state": {"method": "r²SCAN", "program": "our DFT code", "energy_above_hull_meV_per_atom": 9, "magnetic_order": "ferrimagnetic"}, "notes_on_the_results": {"notes": ["Within 1.5 eV of the Fermi level the density of states, per eV and atom and averaged over about 0.1 eV, is highest (0.81) at +1.20 eV. Within 1.5 eV of the Fermi level it is lowest (0.34) at +0.40 eV.", "The remaining notes are on the crystal's structure and ground state.", "The crystal lies 9 meV per atom above another structure of this formula, one built by analogy with a form of V₃GeN, in space group Cmcm."]}, "run_times": {"this_property": ["Our DFT code, r²SCAN single point with density of states (10 atoms, 9×9×9 k-mesh, 16×16×16 k-mesh for the density of states, spin-polarised): 39 s on 16 vCPUs (AMD EPYC)."]}}